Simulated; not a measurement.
{"formula": "SbBO3", "space_group": "P-1", "property": "spin–orbit splittings at the band edges", "method": {"name": "r²SCAN with spin–orbit coupling", "program": "dft", "known_error": "In our tests on 11 semiconductors with no atom heavier than tellurium, r²SCAN's split-off energies were typically 5% under the measured ones (in Carrier and Wei, arXiv:cond-mat/0403409), while its gaps are usually too narrow, and its spin splittings have had only one test against measurement (Sakano et al., arXiv:1205.3005)."}, "notes": ["The bands, and so the gap, were made self-consistent with spin–orbit coupling, with no atom moved.", "The crystal has an inversion, which with time reversal keeps every level twofold, so no band's spins are split.", "Coordinates of k are in the reciprocal axes of the conventional cell.", "The remaining notes are on the crystal's structure and ground state.", "The gap in r²SCAN+rVV10 is typically 20 to 30% too narrow, by our tests."], "caution": "The crystal's structure or ground state is in some doubt; see the notes after the results.", "values": {"r²SCAN_gap_without_the_coupling_eV": 3.21, "r²SCAN_gap_with_the_coupling_eV": 3.19, "valence_top_at": "zone-boundary point k = (0, 0.5, 0)", "conduction_bottom_at": "near k = (0.46, 0.48, 0.4)", "valence_spin_splitting_meV": 0, "valence_spin_splitting_coefficient_α_eV_Å": 0, "conduction_spin_splitting_meV": 0, "conduction_spin_splitting_coefficient_α_eV_Å": 0}, "structure": {"cell": {"a": 4.759, "b": 6.378, "c": 6.175, "alpha": 90.38, "beta": 78.74, "gamma": 46.13}, "sites": [["Sb", "2i", -0.1489, 0.3978, 0.2445], ["B", "2i", 0.2452, 0.0095, 0.788], ["O", "2i", 0.0299, 0.9985, 0.2237], ["O", "2i", 0.1091, 0.2647, 0.9069], ["O", "2i", 0.3506, 0.2282, 0.3206]], "relaxed_in": "r²SCAN+rVV10", "starting_structure": "a calculated one from the Materials Project"}, "ground_state": {"method": "r²SCAN+rVV10", "program": "dft", "energy_above_hull_meV_per_atom": 54, "magnetic_order": "none"}, "notes_on_the_results": {"notes": ["Without the coupling, neither edge is a threefold level that lies clear of the other bands, so no split-off energy is given.", "The remaining notes are on the crystal's structure and ground state.", "The crystal's relaxation moved far from the starting structure.", "Another structure of this formula, one built by analogy with a form of BiBO₃, in space group P2_1/c, lies 20 meV per atom below the crystal."]}, "run_times": {"this_property": ["r²SCAN single point (10 atoms, 75 k-points): 6 s on 4 vCPUs (AMD EPYC).", "r²SCAN single point (10 atoms, 320 k-points): 8 s on 16 vCPUs (AMD EPYC).", "r²SCAN single point with band energies (10 atoms, 75 k-points, bands at 266 k-points): 6 s on 16 vCPUs (AMD EPYC).", "r²SCAN single point with band energies, 2 runs (10 atoms, 75 k-points): 9 s (bands at 30 k-points) and 19 s (bands at 45 k-points) on 4 vCPUs (Intel Xeon).", "r²SCAN+SOC single point with band energies (10 atoms, 75 k-points, with a search for the band edges over many further k-points): 10 s on 16 vCPUs (Intel Xeon).", "Together these used 8.7 vCPU-minutes."]}}